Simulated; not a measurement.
{"material": "amorphous SiO₂/largely crystalline HfO₂ with an oxide layer of 75% Ge and 25% Th", "family": "dipole layers between amorphous silica and largely crystalline hafnia", "design": {"dopant": "Ge", "codopant": "Th", "share": 25}, "added_cations_1e14_per_cm2": {"Ge": 5.44, "Th": 1.81}, "method": "Learned potentials made this structure. NEP89 quenched the two films, and PET-MAD relaxed them, and then, with every mass set to 25 u, melted the middle of the stack at 5000 K, held it at 3200 K for 4.5 ps, cooled it to 1400 K in 9 ps and then to 100 K, and relaxed it. r²SCAN at 500 eV (PAW, Γ point, dipole correction) then relaxed it for up to 12 steps, towards 0.12 eV/Å. Atoms tagged 0 stayed where the potentials put them, and those tagged 2 moved as one body. The undoped stacks' and crystalline oxides' values were calculated beforehand in the DFT code, with the same PAW files. A threshold shift is the vacuum step of a blank, which is the same stack with a layer of HfO₂, less this stack's.", "check_against_measurements": "This method missed its check: for six elements, differences between mean shifts were 0.32 V off, where 0.25 was allowed and predicting no change gives 0.44. That supports a large change's direction, and not its size. The other quantities are unchecked. No measured shift was compared for Ge. No measured shift was compared for Th.", "limits": "There is no silicon channel, gate metal or fixed charge, and the layer was put at the interface by hand. The potentials have no explicit long-range electrostatics. PET-MAD's energies favour large dipoles more than r²SCAN's do, so it probably exaggerates differences between layers. The slab's free faces can set its gap. The melt's height is fixed by an assumed volume for each oxide, which the added thickness mostly repeats.", "note": "This is one small glass. Its step scatters from glass to glass by 0.6 to 1.2 V, depending on the layer, so only the mean of many is a prediction. A state's shares are as the DFT code divides it among the atoms, and another division would give other shares.", "zero_of_the_shifts": "The blank only adds HfO₂ to HfO₂, which should shift nothing, yet its vacuum step lies 0.26 ± 0.05 V from that of the stack with no layer, for an unknown cause. So the zero of these shifts is unsure by about that much, and those from the blank were mostly more negative than the measured ones. This layer's mean shift is negative from the blank and positive from the stack with no layer, so the calculation doesn't show which way it moves a threshold.", "threshold_shift_of_all_cells_V": {"mean": -0.106, "standard_error": 0.07, "cells": 124, "mean_from_the_stack_with_no_layer": 0.166}, "r2SCAN": {"vacuum_step_hafnia_less_silica_eV": -0.9, "slab_gap_eV": 3.843, "highest_filled_state_shares": {"Si": 0.01, "O": 0.92, "Hf": 0.02, "Ge": 0.02, "Th": 0.04}, "lowest_empty_state_shares": {"Si": 0.06, "O": 0.58, "Hf": 0.08, "Ge": 0.25, "Th": 0.03}, "threshold_shift_V": -0.573, "largest_force_left_eV_per_angstrom": 0.062, "dopants": {"Ge": {"effective_coordination_number": 4.07, "oxygen_bond_angstrom": 1.771, "share_of_its_oxygens_on_Si": 0.23, "share_of_its_oxygens_on_Hf": 0.59}, "Th": {"effective_coordination_number": 6.02, "oxygen_bond_angstrom": 2.366, "share_of_its_oxygens_on_Si": 0.38, "share_of_its_oxygens_on_Hf": 0.38}}, "Si_O_Si_bridges": 43, "oxygens_on_one_Si": 10, "O_O_bonds": 0}, "structure_from_the_learned_potentials": {"cell_angstrom": [10.5, 10.5, 29.0], "elements": "Si Si O O O O O Si O O Si O O O Si O O O Si O O Si Si O O O O Si O O O O Si O Si O Si O Si O O O O O Si O Si Si Si O O Si Si O O O O O O Si O O O O O Si O Si Si O Si O O O O Hf O Hf Hf Hf O O O O O O Hf Hf Hf O O O Hf Hf Hf O O O O O Hf O O O O Hf Hf O O Hf O Hf O O O Hf Hf O O O Hf Hf O O Hf O Hf Hf O Hf O Hf O O O O O O O O O O O O O O O Ge O Ge Th Ge O O O O O O Th O Ge O O Ge O O O Ge", "tags": "000111010100000011001001000110110001111011011111100000000101101100010110222122122112112112122112112122221111222212121212121111222122111111112222111111111111111111111111", "positions_angstrom": [[7.484, 8.54, 6.132], [7.099, 0.85, 6.121], [1.597, 6.34, 5.79], [4.672, 0.011, 11.229], [4.961, 4.247, 11.849], [9.628, 2.681, 11.291], [4.735, 9.194, 8.799], [1.023, 5.699, 12.12], [6.748, 2.186, 5.254], [0.109, 9.236, 11.699], [2.865, 2.581, 6.257], [6.34, 3.605, 7.365], [8.898, 7.745, 6.179], [1.711, 3.65, 5.82], [1.023, 4.974, 6.432], [5.766, 0.5, 7.021], [4.395, 6.64, 11.299], [7.6, 4.238, 12.126], [5.43, 6.338, 5.896], [4.28, 2.982, 5.617], [6.376, 2.112, 11.202], [6.027, 9.98, 8.271], [9.657, 0.68, 7.951], [9.772, 4.605, 9.509], [5.428, 6.012, 7.511], [2.886, 7.628, 7.747], [1.308, 4.886, 8.034], [4.77, 5.218, 10.557], [1.088, 6.153, 10.529], [9.919, 5.189, 6.24], [6.707, 0.199, 9.532], [4.319, 6.156, 14.04], [6.574, 5.019, 8.148], [10.076, 2.051, 8.745], [5.82, 3.424, 5.824], [1.425, 3.226, 10.021], [6.231, 0.524, 11.041], [3.24, 0.938, 13.12], [4.534, 7.268, 12.823], [6.456, 7.503, 5.466], [3.64, 2.203, 10.542], [10.101, 4.993, 12.411], [7.07, 8.876, 7.68], [9.76, 10.433, 17.335], [6.266, 3.34, 12.228], [6.189, 5.086, 9.728], [9.124, 3.714, 12.462], [3.295, 0.879, 11.42], [0.862, 9.763, 10.365], [3.097, 2.569, 7.857], [2.08, 8.963, 5.661], [1.762, 10.338, 6.491], [2.645, 7.499, 6.142], [8.332, 1.097, 7.141], [2.472, 10.2, 7.935], [7.482, 9.965, 5.321], [10.321, 6.966, 8.19], [2.111, 8.754, 9.918], [4.007, 6.961, 5.453], [0.411, 5.726, 9.132], [1.814, 0.498, 10.906], [2.395, 1.121, 5.736], [10.188, 10.132, 9.239], [3.638, 4.604, 9.58], [0.201, 0.15, 6.821], [9.241, 6.435, 7.069], [7.943, 5.784, 7.761], [10.32, 3.111, 9.897], [3.154, 8.936, 8.669], [1.053, 7.022, 13.062], [2.913, 3.15, 9.404], [5.884, 4.93, 5.168], [5.612, 4.16, 21.815], [5.615, 7.66, 21.809], [8.14, 0.667, 22.01], [0.087, 7.578, 19.656], [8.137, 7.665, 22.006], [4.356, 0.66, 23.393], [5.93, 0.747, 19.694], [9.606, 4.162, 23.405], [2.886, 7.657, 22.0], [4.511, 2.213, 19.499], [4.55, 10.216, 18.396], [0.365, 0.673, 21.811], [9.623, 2.291, 19.618], [1.512, 5.912, 20.023], [4.357, 4.158, 23.398], [2.686, 9.406, 18.497], [5.064, 0.495, 16.523], [5.646, 2.412, 23.772], [8.892, 2.353, 16.717], [0.362, 4.16, 21.822], [9.606, 7.663, 23.393], [8.141, 6.169, 17.527], [0.08, 3.991, 19.734], [3.206, 2.406, 23.827], [1.71, 9.478, 20.202], [9.666, 9.322, 19.777], [0.398, 9.415, 23.756], [9.462, 7.606, 16.917], [1.774, 9.411, 22.288], [0.364, 7.659, 21.811], [2.89, 0.663, 22.002], [3.207, 9.408, 23.814], [6.899, 6.07, 15.705], [0.125, 0.565, 19.627], [5.774, 4.051, 19.522], [1.648, 2.599, 20.179], [8.456, 5.918, 23.826], [9.609, 0.664, 23.396], [5.617, 0.67, 21.813], [1.77, 2.41, 22.301], [3.873, 2.009, 16.748], [5.645, 9.411, 23.76], [6.894, 0.432, 17.948], [7.022, 5.913, 22.298], [2.864, 2.574, 18.423], [8.137, 4.164, 22.018], [4.785, 4.303, 15.757], [3.207, 5.913, 23.824], [5.755, 7.707, 19.639], [7.024, 9.415, 22.297], [9.478, 5.86, 19.198], [1.125, 3.795, 17.967], [7.198, 9.198, 13.677], [6.906, 2.454, 20.181], [4.355, 7.658, 23.388], [1.77, 5.908, 22.3], [8.459, 9.414, 23.824], [2.779, 6.185, 18.19], [0.396, 5.915, 23.772], [7.022, 2.414, 22.303], [4.289, 6.883, 16.922], [8.81, 8.081, 13.458], [6.61, 9.411, 20.247], [1.538, 3.531, 15.165], [3.791, 7.75, 19.242], [3.295, 9.996, 15.799], [6.923, 7.566, 18.106], [0.392, 9.176, 14.792], [8.458, 2.413, 23.832], [5.646, 5.912, 23.765], [0.398, 2.41, 23.775], [2.886, 4.159, 22.015], [6.951, 4.442, 17.945], [8.186, 9.87, 15.497], [9.47, 4.891, 16.32], [5.138, 6.011, 15.714], [2.256, 4.76, 12.553], [9.725, 9.101, 16.133], [7.496, 3.568, 15.478], [0.676, 4.507, 16.324], [5.835, 2.945, 13.721], [1.77, 5.848, 16.52], [6.431, 5.879, 20.195], [1.402, 7.9, 18.134], [6.667, 1.488, 15.8], [3.85, 4.525, 18.735], [3.446, 3.687, 14.07], [8.994, 3.051, 13.899], [10.491, 8.381, 13.229], [5.453, 10.07, 14.563], [3.486, 8.527, 13.078], [8.182, 0.795, 16.773], [7.191, 10.323, 12.113], [6.028, 7.782, 13.048], [1.779, 0.739, 18.33], [3.733, 9.929, 14.106]]}, "structure_after_r2SCAN": {"cell_angstrom": [10.5, 10.5, 29.0], "elements": "Si Si O O O O O Si O O Si O O O Si O O O Si O O Si Si O O O O Si O O O O Si O Si O Si O Si O O O O O Si O Si Si Si O O Si Si O O O O O O Si O O O O O Si O Si Si O Si O O O O Hf O Hf Hf Hf O O O O O O Hf Hf Hf O O O Hf Hf Hf O O O O O Hf O O O O Hf Hf O O Hf O Hf O O O Hf Hf O O O Hf Hf O O Hf O Hf Hf O Hf O Hf O O O O O O O O O O O O O O O Ge O Ge Th Ge O O O O O O Th O Ge O O Ge O O O Ge", "tags": "000111010100000011001001000110110001111011011111100000000101101100010110222122122112112112122112112122221111222212121212121111222122111111112222111111111111111111111111", "positions_angstrom": [[7.484, 8.54, 6.132], [7.099, 0.85, 6.121], [1.597, 6.34, 5.79], [4.76, 0.13, 11.194], [5.018, 4.379, 11.779], [9.617, 2.66, 11.223], [4.735, 9.194, 8.799], [1.092, 5.707, 12.052], [6.748, 2.186, 5.254], [0.157, 9.312, 11.659], [2.865, 2.581, 6.257], [6.34, 3.605, 7.365], [8.898, 7.745, 6.179], [1.711, 3.65, 5.82], [1.023, 4.974, 6.432], [5.766, 0.5, 7.021], [4.38, 6.754, 11.073], [7.653, 4.235, 12.24], [5.43, 6.338, 5.896], [4.28, 2.982, 5.617], [6.436, 2.259, 10.966], [6.027, 9.98, 8.271], [9.657, 0.68, 7.951], [9.771, 4.616, 9.491], [5.428, 6.012, 7.511], [2.886, 7.628, 7.747], [1.308, 4.886, 8.034], [4.77, 5.29, 10.465], [1.11, 6.194, 10.477], [9.919, 5.189, 6.24], [6.763, 0.193, 9.496], [4.473, 6.302, 13.755], [6.574, 5.019, 8.148], [10.076, 2.051, 8.745], [5.82, 3.424, 5.824], [1.435, 3.254, 10.006], [6.309, 0.651, 10.975], [3.227, 0.951, 13.052], [4.584, 7.421, 12.565], [6.456, 7.503, 5.466], [3.664, 2.287, 10.545], [10.178, 4.97, 12.326], [7.07, 8.876, 7.68], [9.973, 10.758, 16.982], [6.272, 3.389, 12.098], [6.225, 5.112, 9.716], [9.217, 3.684, 12.417], [3.337, 0.928, 11.37], [0.898, 9.797, 10.315], [3.097, 2.569, 7.857], [2.08, 8.963, 5.661], [1.762, 10.338, 6.491], [2.645, 7.499, 6.142], [8.332, 1.097, 7.141], [2.472, 10.2, 7.935], [7.482, 9.965, 5.321], [10.321, 6.966, 8.19], [2.12, 8.748, 9.911], [4.007, 6.961, 5.453], [0.411, 5.734, 9.118], [1.886, 0.53, 10.789], [2.395, 1.121, 5.736], [10.193, 10.138, 9.219], [3.658, 4.636, 9.497], [0.201, 0.15, 6.821], [9.241, 6.435, 7.069], [7.943, 5.784, 7.761], [10.335, 3.128, 9.863], [3.154, 8.936, 8.669], [1.083, 7.021, 13.0], [2.921, 3.186, 9.386], [5.884, 4.93, 5.168], [5.776, 4.395, 21.31], [5.778, 7.896, 21.304], [8.303, 0.902, 21.504], [0.245, 7.836, 19.088], [8.3, 7.9, 21.501], [4.519, 0.895, 22.888], [6.081, 0.977, 19.253], [9.769, 4.398, 22.899], [3.049, 7.892, 21.494], [4.665, 2.43, 18.94], [4.747, 10.408, 17.999], [0.529, 0.908, 21.306], [9.798, 2.494, 19.233], [1.663, 6.17, 19.506], [4.521, 4.393, 22.893], [2.875, 9.625, 17.884], [5.279, 0.714, 16.161], [5.809, 2.647, 23.267], [8.931, 2.663, 16.525], [0.525, 4.395, 21.316], [9.769, 7.898, 22.888], [8.24, 6.364, 17.229], [0.184, 4.217, 19.282], [3.37, 2.641, 23.322], [1.858, 9.689, 19.649], [9.826, 9.564, 19.345], [0.561, 9.65, 23.25], [9.662, 7.898, 16.995], [1.938, 9.646, 21.783], [0.527, 7.894, 21.306], [3.053, 0.898, 21.497], [3.37, 9.643, 23.308], [7.106, 6.336, 15.302], [0.316, 0.771, 19.145], [5.876, 4.281, 19.071], [1.843, 2.835, 19.686], [8.62, 6.153, 23.321], [9.773, 0.899, 22.891], [5.78, 0.905, 21.308], [1.934, 2.645, 21.796], [4.021, 2.216, 16.18], [5.809, 9.646, 23.255], [7.054, 0.666, 17.533], [7.185, 6.148, 21.793], [2.974, 2.799, 17.942], [8.301, 4.399, 21.513], [5.085, 4.523, 15.48], [3.371, 6.148, 23.319], [5.869, 7.97, 19.142], [7.188, 9.65, 21.791], [9.588, 6.023, 18.838], [1.235, 4.048, 17.542], [7.282, 9.281, 13.517], [7.04, 2.704, 19.692], [4.518, 7.893, 22.883], [1.933, 6.143, 21.795], [8.622, 9.649, 23.319], [2.916, 6.4, 17.713], [0.56, 6.15, 23.267], [7.185, 2.649, 21.798], [4.451, 7.135, 16.506], [8.85, 8.107, 13.316], [6.782, 9.635, 19.758], [1.51, 3.494, 14.879], [3.914, 7.972, 18.772], [3.346, 10.047, 15.701], [7.009, 7.819, 17.588], [0.519, 9.201, 14.64], [8.622, 2.648, 23.327], [5.809, 6.147, 23.26], [0.561, 2.645, 23.27], [3.05, 4.394, 21.51], [7.075, 4.648, 17.5], [8.348, 9.957, 15.29], [9.593, 5.223, 15.904], [5.346, 6.245, 15.356], [2.363, 4.818, 12.416], [9.882, 9.28, 15.983], [7.565, 3.784, 15.167], [0.764, 4.685, 15.894], [5.76, 2.862, 13.515], [2.055, 5.885, 15.947], [6.599, 6.13, 19.665], [1.607, 8.098, 17.562], [6.908, 1.587, 15.339], [3.988, 4.751, 18.268], [3.53, 3.768, 14.008], [9.182, 2.99, 13.832], [10.538, 8.387, 13.126], [5.473, 10.077, 14.391], [3.482, 8.617, 12.896], [8.368, 1.048, 16.399], [7.31, 10.558, 12.078], [6.063, 8.015, 12.678], [1.977, 0.984, 17.841], [3.724, 9.957, 13.993]]}, "run_times": ["melt and quench of 2 cells with the learned potential PET-MAD, 64 runs (168 atoms): 2,076 to 5,942 s each on 4 vCPUs (AMD EPYC, Intel Xeon).", "r²SCAN relaxation, 127 runs (168 atoms): 163 to 1,431 s each on 16 vCPUs (AMD EPYC, Intel Xeon).", "HSE06 single point, 4 runs (168 atoms): 518 to 877 s each on 16 vCPUs (AMD EPYC, Intel Xeon)."]}